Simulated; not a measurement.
{"formula": "La3Te4O10Cl5", "space_group": "P-1", "property": "electric field gradients and quadrupole couplings", "method": {"name": "r²SCAN", "program": "dft", "known_error": "In our tests on 74 crystals, 83 quadrupole couplings of various elements lay typically 10% from the measured ones, and within 25% four times in five, though small ones can be far off."}, "notes": ["The gradients are for atoms at rest. Vzz is the tensor's principal value of largest size. A coupling is the size of eQVzz/h, for the isotope's tabulated quadrupole moment Q (Stone, IAEA, INDC(NDS)-0833, 2021). A site's number counts its element's sites in the structure's order.", "Spin–orbit coupling is left out, which can move the gradients at and beside Te. In our tests it moved some heavy elements' by next to nothing, and Bi's in Bi₂Se₃ by over half.", "The remaining notes are on the crystal's structure and ground state.", "The gap in r²SCAN is typically 20 to 30% too narrow, by our tests."], "caution": "Some of these results are doubtful; see the notes after them.", "values": {"sites": {"La1": {"Vzz_1e21_V_per_m2": -15.2, "asymmetry": 0.85, "isotope": "139La", "quadrupole_coupling_size_MHz": 75.8, "highest_NQR_line_MHz": 15.0}, "La2": {"Vzz_1e21_V_per_m2": -12.1, "asymmetry": 0.28, "isotope": "139La", "quadrupole_coupling_size_MHz": 60.4, "highest_NQR_line_MHz": 12.8}, "Te1": {"Vzz_1e21_V_per_m2": -54.5, "asymmetry": 0.45}, "Te2": {"Vzz_1e21_V_per_m2": -49.8, "asymmetry": 0.29}, "Cl1": {"Vzz_1e21_V_per_m2": -4.94, "asymmetry": 0.66, "Vzz_axis": "along c", "isotope": "35Cl", "quadrupole_coupling_size_MHz": 9.76, "highest_NQR_line_MHz": 5.22}, "Cl2": {"Vzz_1e21_V_per_m2": -2.86, "asymmetry": 0.28, "Vzz_axis": "at 84° to its shortest bond (to La)", "isotope": "35Cl", "quadrupole_coupling_size_MHz": 5.65, "highest_NQR_line_MHz": 2.86}, "Cl3": {"Vzz_1e21_V_per_m2": 2.41, "asymmetry": 0.62, "Vzz_axis": "at 53° to its shortest bond (to La)", "isotope": "35Cl", "quadrupole_coupling_size_MHz": 4.75, "highest_NQR_line_MHz": 2.53}, "O1": {"Vzz_1e21_V_per_m2": 9.59, "asymmetry": 0.26, "isotope": "17O", "quadrupole_coupling_size_MHz": 5.93, "highest_NQR_line_MHz": 1.76}, "O2": {"Vzz_1e21_V_per_m2": 11.0, "asymmetry": 0.01, "isotope": "17O", "quadrupole_coupling_size_MHz": 6.8, "highest_NQR_line_MHz": 2.04}, "O3": {"Vzz_1e21_V_per_m2": -11.5, "asymmetry": 0.29, "isotope": "17O", "quadrupole_coupling_size_MHz": 7.12, "highest_NQR_line_MHz": 2.1}, "O4": {"Vzz_1e21_V_per_m2": 10.2, "asymmetry": 0.1, "isotope": "17O", "quadrupole_coupling_size_MHz": 6.29, "highest_NQR_line_MHz": 1.88}, "O5": {"Vzz_1e21_V_per_m2": 10.2, "asymmetry": 0.26, "isotope": "17O", "quadrupole_coupling_size_MHz": 6.33, "highest_NQR_line_MHz": 1.87}}}, "structure": {"cell": {"a": 4.116, "b": 8.086, "c": 13.504, "alpha": 84.1, "beta": 89.15, "gamma": 75.78}, "sites": [["La", "1a", 0, 0, 0], ["La", "2i", 0.2263, 0.5464, 0.8133], ["Te", "2i", 0.1736, 0.6713, 0.5095], ["Te", "2i", 0.4232, 0.0672, 0.2222], ["Cl", "1f", 0.5, 0, 0.5], ["Cl", "2i", 0.1673, 0.6844, 0.2733], ["Cl", "2i", 0.1817, 0.6394, 0.0336], ["O", "2i", 0.0544, 0.8858, 0.8153], ["O", "2i", 0.1684, 0.6591, 0.6449], ["O", "2i", 0.2903, 0.4179, 0.4971], ["O", "2i", 0.3492, 0.3069, 0.1854], ["O", "2i", 0.4889, 0.0249, 0.9003]], "relaxed_in": "r²SCAN", "starting_structure": "a guess, made by putting other elements into another crystal's structure, and relaxing or resizing it with learned potentials"}, "ground_state": {"method": "r²SCAN", "program": "dft", "energy_above_hull_meV_per_atom": 0, "magnetic_order": "none"}, "notes_on_the_results": {"notes": ["By Löwdin's projections, Cl1's p orbital along the axis of Vzz holds 1.95 electrons, and the two across it 1.86 each on average; Cl2's p orbital along the axis of Vzz holds 1.89 electrons, and the two across it 1.84 each on average; Cl3's p orbital along the axis of Vzz holds 1.79 electrons, and the two across it 1.84 each on average. These counts move charge from anions to cations, so they compare only between sites with like neighbours, and to about 0.03 electron. In our tests an imbalance of under 0.2 electron followed the gradient poorly.", "Where the asymmetry is near 1, Vzz's sign and axis say little."]}, "run_times": {"this_property": ["r²SCAN single point with electric field gradients (22 atoms, 108 k-points): 31 s on 16 vCPUs (Intel Xeon).", "r²SCAN single point (22 atoms, 108 k-points): 66 s on 16 vCPUs (Intel Xeon).", "Together these used 26 vCPU-minutes."]}}